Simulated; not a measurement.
{"formula": "Ca2Rh2ZnAl", "space_group": "Ibam", "property": "relaxed structure and formation energy", "method": {"name": "r²SCAN", "program": "dft", "known_error": "On alloys and other crystals with few anions or none in our tests, it missed measured formation enthalpies by 0.05 eV per atom and volumes by 1.5% on average. Its competing phases and elements may have used any of our builds. Put on one zero, their energies agreed within 0.13 meV per atom in nine of ten, but about one magnetic run in fifty ended in another state."}, "notes": ["A learned potential took the relaxation's first steps, and DFT finished it. No distortion of lower symmetry was looked for, except any that an order of spins or orbitals brings, so the crystal may be unstable against one.", "The hull is built from a list of measured and predicted phases of these elements, in the same method. Most of those were relaxed by a learned potential and then loosely by DFT, which in a few left the potential's cell as it was.", "In our tests the cohesive energies of 22 transition metals missed by 0.4 eV per atom on average, and a compound carries its elements' errors in proportion.", "The states at the Fermi level are averaged over about 0.1 eV.", "The formation energy is relative to fcc Ca, fcc Rh, hcp Zn and fcc Al.", "Our list of phases has no other structure of this formula, so none was compared."], "structure": {"cell": {"a": 5.822, "b": 14.155, "c": 5.831}, "sites": [["Ca", "8j", 0.2412, 0.1706, 0], ["Rh", "8j", 0.2331, 0.3972, 0], ["Zn", "4a", 0, 0, 0.25], ["Al", "4b", 0.5, 0, 0.25]], "relaxed_in": "r²SCAN", "before_relaxation": {"source": "a calculated one from the Alexandria database", "space_group": "Ibam", "cell": {"a": 5.872, "b": 14.095, "c": 5.901}, "sites": [["Ca", "8j", 0.2386, 0.1712, 0], ["Rh", "8j", 0.2302, 0.3952, 0], ["Zn", "4a", 0, 0, 0.25], ["Al", "4b", 0.5, 0, 0.25]]}}, "values": {"formation_energy_eV_per_atom": -0.581, "energy_above_hull_meV_per_atom": 86, "cohesive_energy_eV_per_atom": 3.93, "band_gap_eV": 0.0, "states_at_fermi_level_per_eV_per_atom": 0.43, "unenhanced_sommerfeld_coefficient_mJ_per_K2_per_mol_of_atoms": 1.02, "density_g_per_cm3": 5.23, "volume_Å3_per_atom": 20.02, "magnetic_order": "none", "dimensions_of_bonding": 3, "is_polar": false, "nearest_neighbours_Å": {"Rh–Al": 2.47, "Rh–Zn": 2.58, "Ca–Rh": 3.02}, "neighbours": {"Ca": "5 Rh at 3.02 to 3.21 Å, 2 Zn at 3.15 Å, 2 Al at 3.20 Å and 4 Ca at 3.68 Å", "Rh": "2 Al at 2.47 Å, 2 Zn at 2.58 Å and 5 Ca at 3.02 to 3.21 Å", "Zn": "4 Rh at 2.58 Å, 2 Al at 2.91 Å, 2 Zn at 2.92 Å and 4 Ca at 3.15 Å [distorted cuboctahedron]", "Al": "4 Rh at 2.47 Å, 2 Zn at 2.91 Å, 2 Al at 2.92 Å and 4 Ca at 3.20 Å [distorted cuboctahedron]"}, "shortest_distances_of_other_pairs_Å": {"Rh–Rh": 3.98}, "lowest_mixture_of_other_formulas": [{"formula": "Ca2RhZn", "space_group": "P2_1/m", "share_of_atoms": 0.667, "formation_energy_eV_per_atom": -0.418, "structure_is_from": "Alexandria"}, {"formula": "RhAl", "space_group": "Pm-3m", "share_of_atoms": 0.333, "formation_energy_eV_per_atom": -1.167, "structure_is_from": "the Materials Project"}], "energy_above_that_mixture_meV_per_atom": 86}, "notes_on_the_results": {"notes": ["No lower state came from starting with parallel spins."]}, "run_times": {"relaxation_and_ground_state": ["The learned potential PET-MAD, first guess at the structure, which DFT may not use (12 atoms): 12 s on 4 vCPUs (AMD EPYC).", "r²SCAN single point, 4 runs (12 atoms): from 14 s (144 k-points, light settings) to 25 s (144 k-points, spin-polarised, light settings) on 4 vCPUs (AMD EPYC), summing to 77 s.", "r²SCAN single point (12 atoms, 432 k-points): 12 s on 16 vCPUs (AMD EPYC).", "r²SCAN relaxation (12 atoms, 160 k-points, 5 steps): 10 s on 16 vCPUs (AMD EPYC).", "r²SCAN single point with band energies (12 atoms, 200 k-points, bands at 169 k-points): 19 s on 16 vCPUs (AMD EPYC).", "Together these used 17 vCPU-minutes."]}}